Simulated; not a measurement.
{"formula": "Sc2Rh5ZnB2", "space_group": "P4/mbm", "property": "relaxed structure and formation energy", "method": {"name": "r²SCAN", "program": "dft", "known_error": "On alloys and other crystals with few anions or none in our tests, it missed measured formation enthalpies by 0.05 eV per atom and volumes by 1.5% on average. Its competing phases and elements may have used one too. Put on one zero, their energies agreed within 0.13 meV per atom in nine of ten, but about one magnetic run in fifty ended in another state."}, "notes": ["A learned potential took the relaxation's first steps, and DFT finished it. No distortion of lower symmetry was looked for, except any that an order of spins or orbitals brings, so the crystal may be unstable against one.", "The hull is built from a list of measured and predicted phases of these elements, in the same method. Most of those were relaxed by a learned potential and then loosely by DFT, which in a few left the potential's cell as it was.", "In our tests the cohesive energies of 22 transition metals missed by 0.4 eV per atom on average, and a compound carries its elements' errors in proportion.", "The states at the Fermi level are averaged over about 0.1 eV.", "A label such as Rh1 counts that element's sites, in the structure's order.", "Our list of phases has no other structure of this formula, so none was compared."], "structure": {"cell": {"a": 9.277, "c": 3.038}, "sites": [["Sc", "4g", 0.1754, 0.6754, 0], ["Rh", "2c", 0, 0.5, 0.5], ["Rh", "8j", 0.0705, 0.2169, 0.5], ["Zn", "2a", 0, 0, 0], ["B", "4g", 0.374, 0.874, 0]], "relaxed_in": "r²SCAN", "before_relaxation": {"source": "a calculated one from the Materials Cloud three-dimensional crystals database, as copied in the data set Massive Atomic Diversity", "space_group": "P4/mbm", "cell": {"a": 9.218, "c": 3.018}, "sites": [["Sc", "4g", 0.1754, 0.6754, 0], ["Rh", "2c", 0, 0.5, 0.5], ["Rh", "8j", 0.0701, 0.2166, 0.5], ["Zn", "2a", 0, 0, 0], ["B", "4g", 0.3741, 0.8741, 0]]}}, "values": {"formation_energy_eV_per_atom": -0.886, "energy_above_hull_meV_per_atom": 0, "cohesive_energy_eV_per_atom": 5.8, "band_gap_eV": 0.0, "states_at_fermi_level_per_eV_per_atom": 0.45, "unenhanced_sommerfeld_coefficient_mJ_per_K2_per_mol_of_atoms": 1.05, "density_g_per_cm3": 8.78, "volume_Å3_per_atom": 13.07, "magnetic_order": "none", "dimensions_of_bonding": 3, "is_polar": false, "nearest_neighbours_Å": {"Rh–B": 2.17, "Rh–Zn": 2.6, "Sc–B": 2.6}, "neighbours": {"Sc": "3 B (1 at 2.60 and 2 at 2.83 Å), 10 Rh (2 at 2.76, 4 at 2.83 and 4 at 2.92 Å) and 2 Sc at 3.04 Å", "Rh1": "4 B at 2.25 Å, 6 Rh (4 at 2.71 and 2 at 3.04 Å) and 4 Sc at 2.76 Å", "Rh2": "2 B at 2.17 Å (89° apart), 2 Zn at 2.60 Å, 6 Rh at 2.71 to 3.04 Å and 4 Sc (2 at 2.83 and 2 at 2.92 Å)", "Zn": "8 Rh at 2.60 Å [cube]", "B": "6 Rh (4 at 2.17 and 2 at 2.25 Å) and 3 Sc (1 at 2.60 and 2 at 2.83 Å)"}, "shortest_distances_of_other_pairs_Å": {"Zn–Zn": 3.04, "Sc–Zn": 3.42}, "lowest_mixture_of_other_formulas": [{"formula": "Sc3Rh5B2", "space_group": "P4/mbm", "share_of_atoms": 0.6, "formation_energy_eV_per_atom": -0.943, "structure_is_from": "the Materials Project"}, {"formula": "Rh7Zn5B3", "space_group": "Pmma", "share_of_atoms": 0.3, "formation_energy_eV_per_atom": -0.483, "structure_is_from": "the Materials Project"}, {"formula": "ScRh3B", "space_group": "Pm-3m", "share_of_atoms": 0.1, "formation_energy_eV_per_atom": -0.801, "structure_is_from": "the Materials Project"}], "energy_above_that_mixture_meV_per_atom": -95}, "notes_on_the_results": {"notes": ["The formation energy is relative to hcp Sc (ferromagnetic in r²SCAN, unlike the real metal; the moments lower it by about 40 meV per atom), fcc Rh, hcp Zn and α-rhombohedral B.", "The relaxed crystal is itself among the listed phases, one built by analogy with a form of Sc₂Rh₅AlB₂.", "No lower state came from starting with parallel or opposed spins."]}, "run_times": {"relaxation_and_ground_state": ["The learned potential PET-MAD, first guess at the structure, which DFT may not use (20 atoms): 15 s on 4 vCPUs (AMD EPYC).", "r²SCAN single point, 7 runs (20 atoms): from 12 s (126 k-points, light settings) to 28 s (126 k-points, spin-polarised, light settings) on 4 vCPUs (AMD EPYC), summing to 2.1 min.", "r²SCAN single point, 5 runs: from 11 s (20 atoms, 352 k-points) to 36 s (40 atoms, 64 k-points, spin-polarised, light settings) on 16 vCPUs (AMD EPYC), summing to 1.8 min.", "r²SCAN relaxation (20 atoms, 144 k-points, 5 steps): 13 s on 16 vCPUs (AMD EPYC).", "r²SCAN single point with band energies (20 atoms, 162 k-points, bands at 114 k-points): 14 s on 16 vCPUs (AMD EPYC).", "Together these used 45 vCPU-minutes."]}}